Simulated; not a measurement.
{"formula": "Sr2ZnO2Br2", "space_group": "I4/mmm", "property": "spin–orbit splittings at the band edges", "method": {"name": "r²SCAN with spin–orbit coupling", "program": "dft", "known_error": "In our tests on 11 semiconductors with no atom heavier than tellurium, r²SCAN's split-off energies were typically 5% under the measured ones (in Carrier and Wei, arXiv:cond-mat/0403409), while its gaps are usually too narrow, and its spin splittings have had only one test against measurement (Sakano et al., arXiv:1205.3005)."}, "notes": ["The bands, and so the gap, were made self-consistent with spin–orbit coupling, with no atom moved.", "The crystal has an inversion, which with time reversal keeps every level twofold, so no band's spins are split.", "Coordinates of k are in the reciprocal axes of the conventional cell.", "The remaining notes are on the crystal's structure and ground state.", "The gap of an oxide of Zn, Cd, In or tetravalent Sn in r²SCAN+rVV10 is often half the real one."], "caution": "The crystal's structure or ground state is in some doubt; see the notes after the results.", "structure": {"cell": {"a": 4.079, "c": 16.435}, "sites": [["Sr", "4e", 0, 0, 0.4015], ["Zn", "2a", 0, 0, 0], ["O", "4c", 0, 0.5, 0], ["Br", "4e", 0, 0, 0.1785]], "relaxed_in": "r²SCAN+rVV10", "starting_structure": "a calculated one, made by putting other elements into a structure from the Materials Project or the Crystallography Open Database and relaxing it with the learned potential PET-OMat"}, "values": {"r²SCAN_gap_without_the_coupling_eV": 2.26, "r²SCAN_gap_with_the_coupling_eV": 2.26, "valence_top_at": "near k = (0.5, 0.5, 0.25)", "conduction_bottom_at": "Γ", "valence_spin_splitting_meV": 0, "valence_spin_splitting_coefficient_α_eV_Å": 0, "conduction_spin_splitting_meV": 0, "conduction_spin_splitting_coefficient_α_eV_Å": 0}, "ground_state": {"method": "r²SCAN+rVV10", "program": "dft", "energy_above_hull_meV_per_atom": 5, "magnetic_order": "none"}, "notes_on_the_results": {"notes": ["Without the coupling, neither edge is a threefold level that lies clear of the other bands, so no split-off energy is given.", "The remaining notes are on the crystal's structure and ground state.", "The crystal's strongest bonds, judged by their lengths, formed layers before its relaxation, and now form a three-dimensional network."]}, "run_times": {"this_property": ["r²SCAN single point, 2 runs (7 atoms): 8 s (64 k-points) and 16 s (400 k-points) on 4 vCPUs (Intel Xeon).", "r²SCAN single point with band energies, 2 runs (7 atoms, 64 k-points): 7 s (bands at 6 k-points) and 12 s (bands at 54 k-points) on 4 vCPUs (Intel Xeon).", "r²SCAN+SOC single point with band energies (7 atoms, 64 k-points, with a search for the band edges over many further k-points): 8 s on 16 vCPUs (Intel Xeon).", "Together these used 5.0 vCPU-minutes."]}}